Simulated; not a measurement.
{"formula": "Zr2IrGa8", "space_group": "P4/mmm", "property": "plasma frequency and Fermi velocity", "method": {"name": "r²SCAN", "program": "The DFT code and BoltzTraP2 26.3.1", "known_error": "In our tests on 28 metals, its plasma frequencies missed the measured ones by 13% in the median and were mostly too high, most of all in the magnets Fe and FeSn, at 1.7 and 2.6 times the measured."}, "notes": ["BoltzTraP2 interpolated the bands from 702 irreducible k-points. The sums over the Fermi surface are at 300 K, without spin–orbit coupling. The plasma frequency is Drude's, unscreened. All electrons are taken to have one mean free path λ, which isn't calculated. Correlations that make electrons heavier are left out."], "structure": {"cell": {"a": 4.189, "c": 10.702}, "sites": [["Zr", "2g", 0, 0, 0.3139], ["Ir", "1a", 0, 0, 0], ["Ga", "2e", 0, 0.5, 0.5], ["Ga", "2h", 0.5, 0.5, 0.3113], ["Ga", "4i", 0, 0.5, 0.1286]], "relaxed_in": "r²SCAN", "starting_structure": "a calculated one, made by putting other elements into a structure from the Materials Project or the Crystallography Open Database and relaxing it with the learned potential PET-OMat"}, "values": {"plasma_frequency_eV": 5.17, "rms_fermi_velocity_1e5_m_per_s": 7.18, "resistivity_times_mean_free_path_1e-16_ohm_m2": 14.2, "lowest_plasma_frequency_eV": 3.78, "highest_plasma_frequency_eV": 5.74, "resistivity_times_mean_free_path_along_best_axis_1e-16_ohm_m2": 11.7, "resistivity_times_mean_free_path_along_worst_axis_1e-16_ohm_m2": 24.5}, "ground_state": {"method": "r²SCAN", "program": "dft", "energy_above_hull_meV_per_atom": 17, "magnetic_order": "none"}, "notes_on_the_results": {"notes": ["The plasma frequency is 5.74 eV in the ab plane and 3.78 along c, with a root mean square of 5.17. On their own k-mesh, these sums have 0.34 states per eV and atom at the Fermi level.", "The resistivity times λ is 11.7 × 10⁻¹⁶ Ω m² in the ab plane and 24.5 along c, with a harmonic mean of 14.2."]}, "run_times": {"this_property": ["r²SCAN single point with band energies (11 atoms, 256 k-points, bands at 50 k-points): 15 s on 4 vCPUs (AMD EPYC).", "r²SCAN single point with band energies, 6 runs (11 atoms, 256 k-points): from 9 s (bands at 126 k-points) to 19 s (bands at 702 k-points) on 16 vCPUs (AMD EPYC), summing to 84 s.", "BoltzTraP2, band interpolation and Boltzmann transport, 4 runs (11 atoms): from 7 s (4 bands, 50 irreducible k-points) to 10 s (5 bands, 702 irreducible k-points) on 4 vCPUs, summing to 32 s.", "Together these used 26 vCPU-minutes."]}}